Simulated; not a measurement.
{"formula": "K2PdF6", "space_group": "P-3m1", "property": "band gap", "method": {"name": "HSE06, without phonons or spin–orbit coupling, but for the values that name the coupling", "program": "dft", "known_error": "We have no test on such crystals, and in our tests on nine compounds of Pd, Pt or Ir without moments, none an oxide, fluoride or chloride, HSE06 missed the measured gap by 0.3 eV on average, either way."}, "notes": ["If this gap lies between the filled and the empty d levels of Pd, excitations within that shell can absorb light far below it."], "caution": "The crystal's structure or ground state is in some doubt; see the notes after the results.", "values": {"band_gap_eV": 4.4, "gap_type": "direct", "valence_top_at": "L", "conduction_bottom_at": "L", "least_direct_gap_eV": 4.4, "band_gap_with_spin_orbit_eV": 4.38}, "structure": {"cell": {"a": 5.709, "c": 4.616}, "sites": [["K", "2d", "1/3", "2/3", 0.2835], ["Pd", "1a", 0, 0, 0], ["F", "6i", 0.1627, 0.8373, 0.7736]], "relaxed_in": "r²SCAN", "starting_structure": "a calculated one from the Materials Project"}, "ground_state": {"method": "r²SCAN", "program": "dft", "energy_above_hull_meV_per_atom": 0, "band_gap_eV": 2.61, "magnetic_order": "none"}, "notes_on_the_results": {"notes": ["The valence bands are as high at H, to within 0.01 eV.", "The gap with spin–orbit coupling is HSE06's, less the 0.02 eV that the coupling takes from the gap in r²SCAN on this structure.", "The remaining notes are on the crystal's structure and ground state.", "Learned potentials relaxed some other structures of this formula and put them higher, and DFT didn't calculate them, so one may still be lower."]}, "run_times": {"this_property": ["HSE06 single point with band energies (9 atoms, 80 k-points, bands at 5 k-points): 14 s on 16 vCPUs (AMD EPYC).", "r²SCAN+SOC single point with band energies (9 atoms, 80 k-points, with a search for the band edges over many further k-points): 8 s on 16 vCPUs (Intel Xeon).", "Together these used 5.9 vCPU-minutes.", "Of these, the runs added for a study of the band edges with spin–orbit coupling (methods run: r²SCAN+SOC) used 2.1 vCPU-minutes.", "A calculation may also rest on runs that weren't added for it."]}}